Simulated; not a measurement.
{"formula": "Sr2RhHfO6", "space_group": "Fm-3m", "property": "magnetic moments under pressure", "method": {"name": "r²SCAN, from cells of slightly less and more volume with the shape and atoms relaxed, at 0 K", "program": "dft", "known_error": "In our tests of r²SCAN on three strongly magnetic metals, the net moment's fall with pressure was within 12% of the measured one in two of them, but three times too small in YFe₂, and in 29 crystals whose d ln m/d ln V was 1 or more, another meta-GGA found no magnetic order in half, and typically differed by a factor of two in the rest."}, "notes": ["The values leave out spin–orbit coupling.", "The remaining notes are on the crystal's structure and ground state.", "Without a U, r²SCAN can turn an insulating oxide or halide with moments into a metal.", "The magnetic orders were compared without spin–orbit coupling, which is strong on Rh, and can change which is lowest.", "r²SCAN can give a metal moments that are too large, or that the real one lacks, and can choose the wrong order."], "caution": "The crystal's structure or ground state is in some doubt; see the notes after the results.", "values": {"log_moment_slope_with_log_volume": 0.12, "hydrostatic_bulk_modulus_GPa": 181}, "structure": {"cell": {"a": 8.019}, "sites": [["Sr", "8c", 0.25, 0.25, 0.25], ["Rh", "4a", 0, 0, 0], ["Hf", "4b", 0.5, 0.5, 0.5], ["O", "24e", 0.2456, 0, 0]], "relaxed_in": "r²SCAN", "starting_structure": "a calculated one from the Alexandria database"}, "ground_state": {"method": "r²SCAN", "program": "dft", "energy_above_hull_meV_per_atom": 9, "magnetic_order": "ferromagnetic"}, "notes_on_the_results": {"notes": ["With 2% less and more volume (steps of 0.02 in ln V), and the shape and atoms relaxed, in the same magnetic order, the pressure changes by +3.79 and −3.46 GPa, which is a bulk modulus of 181 GPa.", "The integral of the spin density's size, which is 0.11 μB per atom, changes by −0.23% when squeezed and by +0.24% when stretched, so d ln m/d ln V is 0.12. The net moment doesn't change.", "The remaining notes are on the crystal's structure and ground state.", "The Rh ions lie on a symmetry axis and, by a rough count from the net moment, may have their d level partly filled. Uniform strains that split it led to no clearly lower state, but no run started from a Jahn–Teller distortion that alternates from ion to ion. So r²SCAN could have missed a gap that needs such a distortion, or an order of the orbitals or charges."]}, "run_times": {"this_property": ["r²SCAN relaxation in a fixed cell, 3 runs (10 atoms, 9×9×9 k-mesh, spin-polarised): from 7 s (1 step) to 12 s (3 steps) on 16 vCPUs (Intel Xeon), summing to 31 s."]}}